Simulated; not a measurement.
{"formula": "ScHfFeRh", "space_group": "P4mm", "property": "altermagnetism and spin splitting", "method": {"name": "r²SCAN", "program": "dft", "known_error": "Its classing of a given order agreed with a second analysis for all 137 antiferromagnets in our tests, so it is as sure as the calculated order and structure."}, "notes": ["In the calculated order, spins are opposed in half of the Fe–Fe pairs at 3.16 Å and in all at 4.48 Å. The real crystal's pattern can be another.", "The values leave out spin–orbit coupling.", "The remaining notes are on the crystal's structure and ground state.", "r²SCAN puts the magnetic metals Cr, Fe and Co too low in energy beside many of their compounds, so one that has been made can seem unstable, most of all where that element is among its competing phases.", "r²SCAN can give a metal moments that are too large, or that the real one lacks, and can choose the wrong order."], "structure": {"cell": {"a": 3.165, "c": 6.427}, "sites": [["Sc", "1a", 0, 0, 0], ["Hf", "1a", 0, 0, 0.4787], ["Fe", "1b", 0.5, 0.5, 0.2509], ["Rh", "1b", 0.5, 0.5, 0.7379]], "relaxed_in": "r²SCAN", "starting_structure": "a calculated one from the Alexandria database"}, "values": {"is_altermagnet": false, "largest_spin_moment_within_a_sphere_μB": 0.93}, "ground_state": {"method": "r²SCAN", "program": "dft", "energy_above_hull_meV_per_atom": 86, "magnetic_order": "antiferromagnetic"}, "notes_on_the_results": {"notes": ["It isn't an altermagnet, since a translation takes one spin's atoms to the other's, which makes the two spins' bands the same at every k-point. None of the orders that were searched is one."]}}